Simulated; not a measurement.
{"formula": "LaYO3", "space_group": "C2", "property": "orbital make-up of the electronic states", "method": {"name": "r²SCAN, with Löwdin's projections of the states", "program": "our DFT code", "known_error": "In our tests on 61 crystals, our DFT code and VASP agreed within 0.05 eV on a centre and 1 point on a share nine times in ten, but another choice of orbitals often changes a share by 10 to 60% of itself, and typically moves a centre by 0.1 eV, or by 0.3 for an early metal's d and 0.7 for a metal's p."}, "notes": ["Our DFT code projects the states on free atoms' orbitals, made orthogonal by Löwdin's method, and our own script averages over energy, so counts and shares are approximate.", "A shell's centre is the mean energy of the middle 80% of its filled states, over all its element's atoms, and its marks are the means around their 10% and 90% points. Its count includes its share of the bonds, so a formally empty shell has one too.", "What a shell has below the lowest energy that is counted, as in the 2s bands of N, O and F, is left out, so its count can be short.", "Energies are from the valence-band top, and states are counted down to −12 eV. A shell may have gaps between its marks, so its centre is a mean and needn't be a level. Weight in a distant band can pull a mark far out, and the centre too.", "The shares of the highest filled and the lowest empty state are means over any states that are degenerate with them. Those within 0.3 eV can differ, since a flatter band nearby can outweigh that state.", "The d shells of La and Y are wide enough to take in part of the neighbours' states, so their weight in the filled states can be too high.", "The f shell of La is empty in the free atom, so its count is mixed in from other states, and its weight in the filled states depends much on the projection.", "r²SCAN puts the empty f levels of La too low, so their share of the lowest empty states can be too high.", "The remaining notes are on the crystal's structure and ground state.", "The gap in r²SCAN is typically 20 to 30% too narrow, by our tests."], "caution": "Some of these results are doubtful; see the notes after them.", "values": {"filled_shells": {"La 5d": {"electrons_per_atom": 1.2, "centre_eV": -1.86, "lower_mark_eV": -2.6, "upper_mark_eV": -0.8}, "La 4f": {"electrons_per_atom": 0.2, "centre_eV": -0.98, "lower_mark_eV": -2.1, "upper_mark_eV": -0.3}, "Y 4d": {"electrons_per_atom": 1.1, "centre_eV": -1.84, "lower_mark_eV": -2.6, "upper_mark_eV": -0.8}, "O 2p": {"electrons_per_atom": 4.8, "centre_eV": -1.34, "lower_mark_eV": -2.4, "upper_mark_eV": -0.4}}, "shares_within_0.3_eV_of_the_valence_band_top_percent": {"O 2p": 90, "La 4f": 2, "Y 4d": 1, "La 5d": 1, "the rest": 5}, "shares_within_0.3_eV_of_the_conduction_band_bottom_percent": {"La 5d": 19, "Y 4d": 13, "La 4f": 12, "O 2p": 9, "the rest": 48}, "shares_of_the_highest_filled_state_percent": {"O 2p": 90, "La 4f": 2, "Y 4d": 1, "La 5d": 1, "the rest": 7}, "shares_of_the_lowest_empty_state_percent": {"La 5d": 16, "Y 4d": 12, "La 4f": 10, "O 2p": 7, "the rest": 56}}, "structure": {"cell": {"a": 15.567, "b": 10.954, "c": 11.018, "beta": 134.92}, "sites": [["La", "2a", 0, 0, 0], ["La", "2a", 0, 0.4953, 0], ["La", "4c", 0.0269, 0.7777, 0.7741], ["La", "4c", 0.0336, 0.278, 0.2872], ["La", "4c", 0.2481, 0.0284, 0.9665], ["Y", "2b", 0, 0.0614, 0.5], ["Y", "2b", 0, 0.559, 0.5], ["Y", "4c", 0.2437, 0.7788, 0.7382], ["Y", "4c", 0.2484, 0.2778, 0.7458], ["Y", "4c", 0.2487, 0.5279, 0.5343], ["O", "4c", 0.1081, 0.9092, 0.6978], ["O", "4c", 0.1137, 0.411, 0.5221], ["O", "4c", 0.1156, 0.6517, 0.0206], ["O", "4c", 0.1182, 0.1801, 0.7449], ["O", "4c", 0.1216, 0.1498, 0.2201], ["O", "4c", 0.122, 0.6713, 0.4853], ["O", "4c", 0.1276, 0.3681, 0.995], ["O", "4c", 0.1301, 0.8788, 0.2712], ["O", "4c", 0.1473, 0.6387, 0.769], ["O", "4c", 0.1534, 0.1329, 0.5233], ["O", "4c", 0.1536, 0.9119, 0.0278], ["O", "4c", 0.1591, 0.4181, 0.2934]], "relaxed_in": "r²SCAN", "starting_structure": "a guess, made by putting other elements into another crystal's structure, and relaxing or resizing it with learned potentials"}, "ground_state": {"method": "r²SCAN", "program": "our DFT code", "energy_above_hull_meV_per_atom": 29, "magnetic_order": "none"}, "notes_on_the_results": {"notes": ["The rest of the states lies in shells that aren't named, such as most elements' outer s, or in no orbital, as between the atoms. At the conduction-band bottom it is so large that the named shells are a poor description. Most metals' empty p shells aren't projected on, so their neighbours' counts and shares take in part of that weight.", "The remaining notes are on the crystal's structure and ground state.", "Another structure of this formula, one from the Materials Project in space group Pnma, lies 13 meV per atom below the crystal."]}, "run_times": {"this_property": ["Our DFT code, r²SCAN single point with density of states (40 atoms, 4×4×4 k-mesh, 7×7×7 k-mesh for the density of states): 5.3 min on 16 vCPUs (AMD EPYC)."]}}